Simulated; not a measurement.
{"film": "amorphous MgSiO₃", "guest": "Ca", "charge": "+2", "method": "Plane-wave PAW DFT in our DFT code, at Γ, in fixed periodic cells with one added atom of the guest. Many starts were proposed by a learned potential, and r²SCAN found every structure here, with a cutoff of 330 eV, coarse grids and a held total spin. Energies are single points at those structures, with a free spin and the program's search for lower electronic states, in r²SCAN, r²SCAN+rVV10 and PBEsol at 570 eV, and in HSE06 and DD-PBE0 at 510 eV. (The cutoffs are smooth, and the program's warnings quote their upper ends, 10% higher.) Another method may prefer another site, spin or path than r²SCAN's. DD-PBE0 is PBE0 with 1/ε∞ of exact exchange, here 0.4. A full shell with a wide gap was tested for a magnetic state only in r²SCAN. There is no spin–orbit coupling, and no thermal or zero-point term. A cell's highest filled and lowest empty Kohn–Sham levels are given where they lie at the guest, shifted for its images, which can put them outside the gap.", "cells": "The film is modelled by 5 periodic cells, with no surface, which were chosen from 8 for a low energy and a wide gap. They were quenched from the melt, with springs to keep hot anions from pairing: 5 by the learned potential NEP89, under 1 GPa, at a median of about 9 K/ps. The learned potential PET-MAD-S 1.6 then annealed each briefly and kept whichever of 210 or more local disturbances lowered it, and r²SCAN+rVV10 relaxed it to zero stress. This record uses 2 of them.", "check_against_measurements": "This film and charge haven't been checked. In the method's main check, which it missed, singly charged ions' barriers in SiO₂ and As₂Se₃ were about a quarter too low. Six looser comparisons were from 56% too low to 31% too high, and four disputed or doubtful measurements were missed by factors of 2 to 9.", "known_errors": "Cells' barriers scatter by a median 21% of their mean. A missed chain leaves a barrier too high, and a missed site too low. Searched twice as hard from another seed, 11 barriers under 2.8 eV moved by a mean of 7% (37% at worst). Higher ones are usually too high: 11 moved by a mean of 12% (39% at worst), mostly downwards. The RPA, at r²SCAN's structures, differed from 113 full shells' barriers by a mean of 4%, and VASP's r²SCAN from 14 barriers by 1%. In cells four times as large, 9 barriers at charge +1 moved by a mean of 1.4%, and 3 other saddles weren't found again. Real films have rarer and deeper traps, and other defects, than a few small cells do.", "film_alone": {"atoms_in_a_cell": {"Mg": 22, "O": 66, "Si": 22}, "density_g_per_cm3": 2.81, "r²SCAN_permittivity_at_Γ_as_a_median_of_three_cells": {"static": 7.14, "optical": 2.53}, "gap_at_Γ_eV": {"r²SCAN": 4.49, "r²SCAN+rVV10": 4.39, "PBEsol": 3.8, "HSE06": 5.57, "DD-PBE0": 7.84}}, "definitions": "A cell's barrier is the highest top on the lowest chain of hops found that takes the guest from its lowest site to a site at least 10 Å away, and counts from the lowest site. The search, in r²SCAN, pulled the guest from the low sites in many directions, ran elastic bands between some of them, converged the saddles that mattered, and relaxed to both sides of each. The other methods were run only at the first site and r²SCAN's one or two highest tops, so they can miss their own highest. It's that atom's own barrier, with no field and no other defect. The charge is the whole cell's, and the barrier has no correction for its images. The film's strain energy is that of its atoms as they stand, with the guest taken away, over the untouched film. Its lasting change compares the last site with the first, each emptied and relaxed. Two of the film's atoms count as bonded up to 0.33 Å over their covalent radii's sum, unless both are Si, Ge, B or P and they share two or more N, O or C neighbours. A bond is listed as broken or made only if their distance also changes by over 0.5 Å, and a metal's contacts with metals, Si or Ge aren't listed.", "this_charge's_mean_energy_over_the_stablest_at_mid-gap_eV": {"r²SCAN": 0.0, "HSE06": 0.0}, "mean_barrier_eV": {"r²SCAN": 3.46, "r²SCAN+rVV10": 3.45, "PBEsol": 3.2, "HSE06": 3.44, "DD-PBE0": 3.45}, "methods_spread_percent_of_r²SCAN's": 8, "methods_agree_on_the_cells'_order": true, "rates": {"about": "log₁₀ of the rate a second of such a move, from each method's mean barrier, with an assumed prefactor of 10¹³ a second, no field, and the film and the charge unchanged. An error of 0.2 eV is 1.5 powers of ten at 400 °C.", "100 °C": {"r²SCAN": -33.7, "r²SCAN+rVV10": -33.6, "PBEsol": -30.2, "HSE06": -33.5, "DD-PBE0": -33.6, "r²SCAN's_slowest_and_fastest_cells": [-43.6, -23.9]}, "400 °C": {"r²SCAN": -12.9, "r²SCAN+rVV10": -12.8, "PBEsol": -11.0, "HSE06": -12.8, "DD-PBE0": -12.8, "r²SCAN's_slowest_and_fastest_cells": [-18.4, -7.5]}}, "by_cell": {"cell 1": {"search": "5 paths that a learned potential proposed, 210 pulls and 15 bands met 72 sites and 32 converged saddles, in 7,521 force calls, of which the last 3,803 gained little or nothing.", "barrier_eV": {"r²SCAN": 2.73, "r²SCAN+rVV10": 2.74, "PBEsol": 2.58, "HSE06": 2.69, "DD-PBE0": 2.66}, "r²SCAN": {"lowest_site": {"film's_bonds_changed": {"broken": {"Mg–O": 1}, "made": {"Mg–O": 3}}, "neighbours_Å": "O 2.31, O 2.31, O 2.41, O 2.44, O 2.53, O 2.83, O 2.94", "guest's_Bader_charge_e": 1.64, "cell's_moment_μB": 0, "film's_strain_energy_eV": 2.24, "atoms_within_3.6_Å_of_the_guest_xyz": "O 2.12 0.88 -0.26; O 1.04 -2.06 0.11; O -1.08 -0.11 -2.16; O -1.07 0.65 2.10; O 1.29 -0.25 2.15; O 0.43 2.76 0.43; Mg 0.56 -2.12 1.96; O -1.49 -2.05 1.49; Si 2.01 2.36 0.43; Si 0.21 0.44 3.14; Mg -2.72 -0.62 2.00; Mg -0.90 2.73 2.15"}, "highest_top": {"distance_from_the_lowest_site_Å": 3.0, "film's_bonds_changed_since_then": {"broken": {"Mg–O": 4}, "made": {"Mg–O": 4}}, "neighbours_Å": "O 2.28, O 2.36, O 2.37, O 2.38, O 2.40, O 2.86", "guest's_Bader_charge_e": 1.61, "cell's_moment_μB": 0, "film's_strain_energy_eV": 3.49, "atoms_within_3.6_Å_of_the_guest_xyz": "O 0.07 0.51 2.22; O -2.34 0.04 0.32; O -1.15 -2.03 -0.41; O 0.21 -0.48 -2.32; O 2.10 0.58 -1.00; Mg -1.70 -0.33 2.25; O 1.72 -1.42 1.79; Si -2.54 -1.24 -0.72; Si 1.60 0.05 2.46; Si 1.49 0.45 -2.51; Mg 0.23 -2.51 -1.79; O 2.66 0.98 1.52; Si 3.35 0.56 0.08; O 2.10 -2.47 -1.05; O -1.43 1.99 -2.61"}, "hops": [{"top_eV": 1.17, "neighbours_at_the_top_Å": "O 2.24, O 2.26, O 2.37, O 2.42", "next_site_eV": 0.99, "neighbours_there_Å": "O 2.29, O 2.34, O 2.40, O 2.44, O 2.48, O 2.61, O 2.92, Mg 2.95", "guest_moves_Å": 2.2, "film's_largest_move_Å": 1.5, "lesser_sites_passed": 3}, {"top_eV": 2.73, "neighbours_at_the_top_Å": "O 2.28, O 2.36, O 2.37, O 2.38, O 2.40, O 2.86", "next_site_eV": 1.11, "neighbours_there_Å": "O 2.26, O 2.29, O 2.57, O 2.59, O 2.72", "guest_moves_Å": 3.6, "film's_largest_move_Å": 1.6, "lesser_sites_passed": 2}, {"top_eV": 1.76, "neighbours_at_the_top_Å": "O 2.15, O 2.35, O 2.37, O 2.51, O 2.61, O 2.64", "next_site_eV": 0.97, "neighbours_there_Å": "O 2.21, O 2.23, O 2.36, O 2.47, O 2.65, O 2.87, O 2.91, O 2.96", "guest_moves_Å": 2.8, "film's_largest_move_Å": 1.5, "lesser_sites_passed": 1}, {"top_eV": 1.52, "neighbours_at_the_top_Å": "O 2.18, O 2.23, O 2.37, O 2.49, O 2.82", "next_site_eV": 1.19, "neighbours_there_Å": "O 2.21, O 2.22, O 2.42, O 2.53, O 2.91, O 2.99", "guest_moves_Å": 2.0, "film's_largest_move_Å": 1.4, "lesser_sites_passed": 2}, {"top_eV": 2.37, "neighbours_at_the_top_Å": "O 2.18, O 2.28, O 2.29, O 2.35, O 2.47", "next_site_eV": 0.34, "neighbours_there_Å": "O 2.22, O 2.26, O 2.33, O 2.41, O 2.41, O 2.48, O 2.82", "guest_moves_Å": 3.2, "film's_largest_move_Å": 2.7}], "film's_bonds_changed_at_the_end": {"broken": {"Mg–O": 10}, "made": {"Mg–O": 7}}, "lasting_change_in_the_film_eV": 0.5}}, "cell 2": {"search": "18 paths that a learned potential proposed, 444 pulls and 11 bands met 179 sites and 92 converged saddles, in 19,125 force calls, of which the last 4,869 gained little or nothing. It had gone on from a lower site that was found after it first ended.", "barrier_eV": {"r²SCAN": 4.19, "r²SCAN+rVV10": 4.17, "PBEsol": 3.82, "HSE06": 4.18, "DD-PBE0": 4.24}, "r²SCAN": {"lowest_site": {"film's_bonds_changed": {"broken": {"Mg–O": 18}, "made": {"Mg–O": 16}}, "neighbours_Å": "O 2.30, O 2.32, O 2.38, O 2.38, O 2.58, O 2.65, O 2.75, O 2.89", "guest's_Bader_charge_e": 1.65, "cell's_moment_μB": 0, "highest_filled_level": {"over_the_film's_valence_edge_eV": -1.39, "share_on_the_guest": 0.0}, "film's_strain_energy_eV": 2.19, "atoms_within_3.6_Å_of_the_guest_xyz": "O -1.76 -1.48 0.03; O 1.07 -1.50 -1.40; O -1.47 1.77 0.62; O 1.02 1.72 1.29; O -1.02 0.14 -2.37; O 2.12 -0.83 1.37; O 1.22 1.86 -1.61; O -0.71 -0.27 2.79; Si -0.22 2.73 1.11; Mg 1.27 0.50 2.82; Mg -2.05 -1.59 -1.92; O 3.21 0.41 -0.74; Si 1.93 -2.72 -0.84; Mg 0.50 -1.02 -3.26; Si 3.37 -0.75 0.36; Si 2.68 1.20 -2.05"}, "highest_top": {"distance_from_the_lowest_site_Å": 3.6, "film's_bonds_changed_since_then": {"broken": {"Mg–O": 11}, "made": {"Mg–O": 9, "Si–O": 1}}, "neighbours_Å": "O 2.18, O 2.30, O 2.35, O 2.37, O 2.43, O 2.56, O 2.90", "guest's_Bader_charge_e": 1.61, "cell's_moment_μB": 0, "film's_strain_energy_eV": 5.0, "atoms_within_3.6_Å_of_the_guest_xyz": "O 0.92 0.15 -1.97; O -1.79 1.45 -0.03; O -0.04 1.09 2.08; O -1.07 -1.15 1.78; O 0.09 -2.14 -1.14; O 2.29 -0.26 1.12; O 0.74 2.75 -0.55; Si 0.92 -1.40 -2.38; Mg -0.58 2.66 1.07; Si -1.06 0.10 2.86; Mg 2.03 1.70 -1.68; Mg 0.77 -3.30 0.40; Mg 1.97 0.84 2.76; Si -2.98 1.68 -1.07"}, "hops": [{"top_eV": 3.62, "neighbours_at_the_top_Å": "O 2.17, O 2.20, O 2.32, O 2.51, O 2.78", "next_site_eV": 2.85, "neighbours_there_Å": "O 2.25, O 2.26, O 2.36, O 2.50, O 2.59, O 2.72", "guest_moves_Å": 3.1, "film's_largest_move_Å": 2.1, "lesser_sites_passed": 2}, {"top_eV": 4.19, "neighbours_at_the_top_Å": "O 2.18, O 2.30, O 2.35, O 2.37, O 2.43, O 2.56, O 2.90", "next_site_eV": 2.7, "neighbours_there_Å": "O 2.21, O 2.27, O 2.37, O 2.40, O 2.47, O 2.54, O 2.93", "guest_moves_Å": 1.0, "film's_largest_move_Å": 3.0, "lesser_sites_passed": 1}, {"top_eV": 3.4, "neighbours_at_the_top_Å": "O 2.17, O 2.27, O 2.31, O 2.38, O 2.43, O 2.68, O 2.75, O 3.00", "next_site_eV": 2.35, "neighbours_there_Å": "O 2.21, O 2.21, O 2.22, O 2.39, O 2.42, O 2.44", "guest_moves_Å": 4.0, "film's_largest_move_Å": 1.9, "lesser_sites_passed": 3}, {"top_eV": 2.67, "neighbours_at_the_top_Å": "O 2.17, O 2.23, O 2.24, O 2.42, O 2.52", "next_site_eV": 1.25, "neighbours_there_Å": "O 2.27, O 2.33, O 2.48, O 2.50, O 2.84", "guest_moves_Å": 2.6, "film's_largest_move_Å": 0.5}, {"top_eV": 2.26, "neighbours_at_the_top_Å": "O 2.18, O 2.31, O 2.44, O 2.68, O 2.77", "next_site_eV": 1.39, "neighbours_there_Å": "O 2.23, O 2.37, O 2.48, O 2.50, O 2.57, O 2.80", "guest_moves_Å": 3.4, "film's_largest_move_Å": 1.3, "lesser_sites_passed": 1}], "film's_bonds_changed_at_the_end": {"broken": {"Mg–O": 14}, "made": {"Mg–O": 12}}, "lasting_change_in_the_film_eV": -0.69}}}, "doubts": ["Some of these results are doubtful; see the notes after them."], "notes_on_the_results": {"doubts": ["In the single step over the highest top in cell 2, one of the film's atoms moves 2.2 Å, and the guest only 0.3 Å. That may be what frees the guest, or a lower chain may avoid it."]}, "run_times": ["further relaxations at one charge, in r²SCAN at the searches' cutoff, in our DFT code, 2 runs (111 atoms): 62 to 64 s each on one H100.", "a stretch of the search for hops, in r²SCAN at the searches' cutoff, in our DFT code, 6 runs (111 atoms): 266 to 477 s each on one H100.", "searches for saddles and their ends with a learned potential, and not DFT, 6 runs (111 atoms): 341 to 639 s each on one shared H100.", "saddles from proposed paths, in r²SCAN at the searches' cutoff, in our DFT code, 3 runs (111 atoms): 62 to 228 s each on one H100.", "bands that could complete a lower chain, in r²SCAN at the searches' cutoff, in our DFT code, 2 runs (111 atoms): 36 to 57 s each on one H100.", "single points in r²SCAN, with the search for lower states, in our DFT code, 9 runs (110 to 111 atoms): 96 to 375 s each on 8 vCPUs (AMD EPYC 9755).", "single points in r²SCAN, then r²SCAN+rVV10, then PBEsol, with the search for lower states, in our DFT code, 4 runs (111 atoms): 74 to 109 s each on 8 vCPUs (AMD EPYC 9755).", "single points in HSE06, then DD-PBE0, with the search for lower states, in our DFT code, 4 runs (111 atoms): 14 to 16 s each on one H100.", "relaxations of the film with the guest taken out, in r²SCAN at the searches' cutoff, in our DFT code, 3 runs (110 atoms): 217 to 352 s each on 4 vCPUs (AMD EPYC 9755)."]}